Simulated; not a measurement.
{"formula": "BaYZn3GaO7", "space_group": "P6_3mc", "property": "vacancy", "of": {"defect": "Zn vacancy", "charge": 0}, "method": {"name": "r²SCAN supercell, relaxed in a fixed cell", "program": "dft", "known_error": "In 25 pure metals the vacancy's energy was 0.3 eV from the measured one on average and up to 1.1 eV off, and five vacancies other than O's in compounds with a gap were 0.2 to 1.1 eV too low; no alloy or metallic compound was checked, and of magnetic compounds only two oxides, whose O vacancies were 0.3 and 0.9 eV too high."}, "notes": ["Only the neutral defect was calculated, though in a crystal with a gap a charged one may cost less.", "The remaining notes are on the crystal's structure and ground state.", "The gap in r²SCAN is typically 20 to 30% too narrow, by our tests."], "values": {"formation_energy_with_its_atom_put_in_its_element_eV": null, "element_as": null, "change_of_net_moment_muB": null}, "structure": {"cell": {"a": 6.336, "c": 10.304}, "sites": [["Ba", "2b", "1/3", "2/3", 0], ["Y", "2b", "1/3", "2/3", 0.3488], ["Zn", "6c", 0.1708, 0.8292, 0.6643], ["Ga", "2a", 0, 0, 0.4137], ["O", "2a", 0, 0, 0.2326], ["O", "6c", 0.1588, 0.8412, 0.4719], ["O", "6c", 0.4929, 0.5071, 0.2144]], "relaxed_in": "r²SCAN", "starting_structure": "a calculated one from the Materials Project"}, "ground_state": {"method": "r²SCAN", "program": "dft", "energy_above_hull_meV_per_atom": 0, "magnetic_order": "none"}, "notes_on_the_results": {"notes": ["Its energy isn't settled. The crystal itself has a lower form, into which the defect lets it relax. With the atom put back, the supercell of 78 atoms relaxes to 5 meV per atom under the crystal, or 0.36 eV in all. There O has moved furthest, by 0.55 Å, and to within 0.1 Å the space group is P31m. In a supercell of 78 atoms that repeats every 10.3 Å, the calculation gave 6.00 eV for the vacancy, against hcp Zn (space group P6_3/mmc). The vacancy is set against the supercell relaxed without it, which lies 0.36 eV under the undistorted crystal. A lone vacancy's energy in this crystal may be very different, so nothing here counts as a value. A learned potential (PET-OMat) finds the crystal itself ready to distort, as DFT does, so DFT started from the undistorted crystal. There was no general search for other minima, and one may be lower. Four further starting structures for DFT had a new bond between two of the vacancy's anions. One of those gave the lowest form. Its lead over the other forms may include the crystal's own gain."]}, "run_times": {"this_property": ["The learned potential PET-OMat, relaxations of a supercell with a vacancy (77 atoms, 1 defect position): 96 s on 16 vCPUs (AMD EPYC).", "r²SCAN relaxation in a fixed cell, 7 runs (2×2×2 k-mesh): from 38 s (77 atoms, 9 steps) to 1.8 min (77 atoms, spin-polarised, 9 steps) on 16 vCPUs (Intel Xeon), summing to 7.8 min.", "r²SCAN single point, 14 runs: from 30 s (77 atoms, 2×2×2 k-mesh, spin-polarised) to 1.8 min (77 atoms, 3×3×3 k-mesh, spin-polarised) on 16 vCPUs (Intel Xeon), summing to 13 min.", "r²SCAN single point, 2 runs (26 atoms): 12 s (24 k-points) and 22 s (81 k-points) on 4 vCPUs (Intel Xeon).", "Together these used 6.1 vCPU-hours.", "Its runs, timed or not, include those on the perfect crystal, but not any shared ones behind its element's energy."]}}